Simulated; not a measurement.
{"formula": "Rb2KAu3Sb2", "space_group": "R-3m", "property": "relaxed structure and formation energy", "method": {"name": "r²SCAN+rVV10", "program": "our DFT code"}, "notes": ["A learned potential took the relaxation's first steps, and DFT finished it. No distortion of lower symmetry was looked for, except any that an order of spins or orbitals brings, so the crystal may be unstable against one.", "The values with spin–orbit coupling rest on a further run, with no atom moved. All the others leave it out. In our tests on six compounds, our DFT code and VASP differed by 0.01 eV per atom on average in the coupling's effect on the formation energy.", "The hull is built from a list of measured and predicted phases of these elements, in the same method. Most of those were relaxed by a learned potential and then loosely by DFT, which in a few left the potential's cell as it was.", "In our tests the cohesive energies of 22 transition metals missed by 0.4 eV per atom on average, and a compound carries its elements' errors in proportion.", "The formation energy is relative to bcc Rb, bcc K, fcc Au and rhombohedral Sb.", "Our list of phases has no other structure of this formula, so none was compared.", "The gap in r²SCAN+rVV10 is typically 20 to 30% too narrow, by our tests."], "values": {"formation_energy_eV_per_atom": -0.49, "energy_above_hull_meV_per_atom": 26, "cohesive_energy_eV_per_atom": 2.94, "band_gap_eV": 1.28, "gap_is_direct": false, "least_direct_gap_eV": 1.46, "density_g_per_cm3": 6.84, "volume_Å3_per_atom": 31.71, "magnetic_order": "none", "formation_energy_with_spin_orbit_eV_per_atom": -0.477, "band_gap_with_spin_orbit_eV": 1.19, "least_direct_gap_with_spin_orbit_eV": 1.25, "dimensions_of_bonding": 3, "is_polar": false, "nearest_neighbours_Å": {"Au–Sb": 2.67, "Rb–Rb": 3.49, "K–Sb": 4.04}, "neighbours": {"Rb": "1 Rb at 3.49 Å, 4 Sb (1 at 3.57 and 3 at 3.67 Å), 6 Au at 3.62 Å and 3 K at 4.12 Å", "K": "6 Sb at 4.04 Å, 6 Au at 4.06 Å and 6 Rb at 4.12 Å", "Au": "2 Sb at 2.67 Å (180° apart), 4 Au at 3.18 Å, 4 Rb at 3.62 Å and 2 K at 4.06 Å", "Sb": "3 Au at 2.67 Å, 4 Rb (1 at 3.57 and 3 at 3.67 Å) and 3 K at 4.04 Å"}, "lowest_mixture_of_other_formulas": [{"formula": "Rb3Au3Sb2", "space_group": "R-3m", "share_of_atoms": 0.5, "formation_energy_eV_per_atom": -0.511, "structure_is_from": "the Materials Project"}, {"formula": "RbK2Au3Sb2", "space_group": "R-3m", "share_of_atoms": 0.5, "formation_energy_eV_per_atom": -0.521, "structure_is_from": "OQMD"}], "energy_above_that_mixture_meV_per_atom": 26}, "structure": {"cell": {"a": 6.356, "c": 21.752}, "sites": [["Rb", "6c", 0, 0, 0.4198], ["K", "3a", 0, 0, 0], ["Au", "9d", 0.5, 0, 0.5], ["Sb", "6c", 0, 0, 0.2559]], "relaxed_in": "r²SCAN+rVV10", "before_relaxation": {"source": "a calculated one from the Open Quantum Materials Database", "space_group": "R-3m", "cell": {"a": 6.578, "c": 21.982}, "sites": [["Rb", "6c", 0, 0, 0.4187], ["K", "3a", 0, 0, 0], ["Au", "9d", 0.5, 0, 0.5], ["Sb", "6c", 0, 0, 0.254]]}}, "notes_on_the_results": {"notes": ["No moments survive from a start with parallel spins.", "The band gap is indirect, from a point near k = (0.14, 0.43, 1) to the zone-boundary point k = (0, 0, 1.5). The least direct gap lies at the zone-boundary point k = (0, 0.5, 1). Here k is in the reciprocal axes of the conventional cell."], "on_the_method": {"known_error": "On compounds with a large volume per atom in our tests, it missed measured formation enthalpies by 0.06 eV per atom and volumes by 1.7% on average. Its competing phases and elements may have used any of our builds. Put on one zero, their energies agreed within 0.13 meV per atom in nine of ten, but about one magnetic run in fifty ended in another state."}}, "run_times": {"relaxation_and_ground_state": ["The learned potential PET-MAD, first guess at the structure, which DFT may not use (8 atoms): 13 s on 4 vCPUs (Intel Xeon).", "Our DFT code, r²SCAN+rVV10 single point, 3 runs (8 atoms): from 8 s (25 k-points) to 15 s (196 k-points) on 4 vCPUs (Intel Xeon), summing to 34 s.", "Our DFT code, r²SCAN+rVV10 relaxation (8 atoms, 50 k-points, 5 steps): 16 s on 4 vCPUs (Intel Xeon).", "Our DFT code, r²SCAN+rVV10 single point with band energies, 2 runs (8 atoms, 50 k-points): 22 s (bands at 36 k-points) and 26 s (bands at 49 k-points) on 4 vCPUs (Intel Xeon).", "Our DFT code, r²SCAN+rVV10+SOC single point with band energies (8 atoms, 25 k-points, bands at 9 k-points): 7 s on 16 vCPUs (Intel Xeon).", "Together these used 9.3 vCPU-minutes."]}}